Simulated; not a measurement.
{"formula": "Al4TiO8", "space_group": "C2/m", "property": "point defect", "of": {"defect": "interstitial Al"}, "method": {"name": "r²SCAN supercell at one k-point, searched from several starting structures in PBEsol, corrected for its size, and set against HSE06's band edges", "program": "VASP 6.6.1, with our DFT code for the band edges and the permittivity, and pydefect 0.10.1 for the correction", "known_error": "This sort of defect wasn't checked systematically, but donors' levels deeper than 0.1 eV were 0.4 eV from measured ones on average, and anion vacancies' 0.6 eV; formation energies were 0.5 eV off for Schottky and Frenkel pairs, nearly all in halides, and a like calculation of neutral oxygen vacancies was 0.8 eV off."}, "notes": ["Charges from +3 to +1 were calculated, in a supercell of 104 atoms whose images lie 11.0 Å apart. There, at one mean-value k-point, away from Γ, VASP relaxed six defect structures with PBEsol, and then, with r²SCAN, the best at each charge that the defect held. A relaxation stops, often at its first step in the second functional, once it is predicted to gain under 4 meV more in the first or 8 meV in the second, and that gain is counted. One that runs out of steps may have up to 50 meV left. The size correction (after Kumagai and Oba) uses a static permittivity of 8 to 43 by axis.", "Only its likeliest places were calculated, so a lower one may have been missed. Only the nearest neighbours are listed, so longer bonds may be left out. In such a compound of Ti, HSE06's gap may be too wide as well as too narrow, and the levels' depths err with it. The edges' error also passes into the formation energies of charged states, and of those with a shallow or localised carrier.", "The remaining notes are on the crystal's structure and ground state.", "The gap in r²SCAN is typically 20 to 30% too narrow, by our tests."], "caution": "Some of these results are doubtful; see the notes after them.", "structure": {"cell": {"a": 11.724, "b": 2.935, "c": 9.248, "beta": 123.82}, "sites": [["Al", "4i", 0.238, 0, 0.6323], ["Al", "4i", 0.4631, 0, 0.2892], ["Ti", "2a", 0, 0, 0], ["O", "4i", 0.1047, 0, 0.6846], ["O", "4i", 0.1702, 0, 0.2259], ["O", "4i", 0.3564, 0, 0.5435], ["O", "4i", 0.439, 0, 0.0834]], "relaxed_in": "r²SCAN", "starting_structure": "a calculated one, made by putting other elements into a structure from the Materials Project or the Crystallography Open Database and relaxing it with the learned potential PET-OMat"}, "values": {"host_band_gap_eV": 4.17, "stable_charges": [3, 2, 1], "further_charges_may_be_stable": true, "transition_levels": [{"charges": "+3/+2", "above_valence_band_eV": 2.62, "below_conduction_band_eV": 1.55, "kind": "electron localised at the defect"}, {"charges": "+2/+1", "above_valence_band_eV": null, "below_conduction_band_eV": null}], "formation_energy_with_fermi_level_at_valence_band_top_eV": {"+3": -8.51, "+2": -5.88, "+1": null}, "formation_energy_with_fermi_level_in_mid_gap_eV": -2.25, "growth_for_these_energies": {"favours_the_defect": "most", "chemical_potentials_from_elements_at_0_K_eV": {"Al": -2.27}, "in_equilibrium_with": ["the phases into which the crystal would decompose, in its place", "solid Al₂O₃ from the Materials Project", "solid TiO₂ from the Materials Project", "solid Ti₅O₉"]}, "opposite_growth": {"chemical_potentials_from_elements_at_0_K_eV": {"Al": -6.62}, "in_equilibrium_with": ["the phases into which the crystal would decompose, in its place", "O₂ gas at 1000 K and 1 bar", "solid Al₂O₃ from the Materials Project"], "adds_to_formation_energy_eV": 4.35}, "unpaired_electrons": {"+3": 0, "+2": 1}, "capture_of_a_carrier": {"charge_before": 2, "captures": "hole", "zero_phonon_line_eV": 2.62, "relaxation_energy_eV": 0.83, "mean_phonon_energy_meV": 90, "huang_rhys_factor": 9.3, "classical_barrier_to_nonradiative_capture_eV": 0.96, "emission_peak_if_radiative_eV": 1.79, "emission_width_at_300_K_eV": 0.66}}, "ground_state": {"method": "r²SCAN", "program": "our DFT code", "energy_above_hull_meV_per_atom": 21, "magnetic_order": "none"}, "notes_on_the_results": {"notes": ["Aligned by the mean electrostatic potential, HSE06's valence-band top lies 0.84 eV below r²SCAN's, and its conduction-band bottom 0.45 eV above r²SCAN's, whose gap is 2.88 eV with the supercell's settings. Unless it is said below, a deep level stays put while those edges move, so its depth changes by that edge's shift.", "At the level (+3/+2) the electron is localised on and around one Ti (one with 6 O neighbours). Its energy is taken from the orbital that it fills, in the distorted cell with that orbital empty, since r²SCAN would spread it out, and moves with the conduction-band bottom from r²SCAN to HSE06. The level (+2/+1) isn't given: a further electron may well be held like the one before it, but this method can't show how deeply. It isn't known whether the defect can turn negative.", "At a charge of +3, it has 4 O at 1.85 Å. At a charge of +2 the defect has the localised electron. 55% of its orbital is on one Ti, with 33% in all on two more Ti nearby. The first Ti's 6 bonds to O, of 1.90 to 2.00 Å, lengthen by between 0.02 and 0.08 Å.", "These energies put the crystal 21 meV per atom above its competing phases of other formulas, which is within the functional's error, so it is taken as level with them, which narrows the chemical potentials' range or fixes them. From its element at 0 K, whatever else that would form, it costs 2.27 eV less.", "At a charge of +2 the defect can capture a hole from the valence-band top, which frees 2.62 eV. The atoms then move, by 1.1 amu^½ Å in mass-weighted distance, and give 0.83 eV to phonons, so the emission peaks at 1.79 eV. Of that relaxation, 0.40 eV is the correction for the cell's size, mostly for the ions' polarisation beyond it. The motion and its forces are only those within the cell. By the forces that set off that motion, the phonons' mean energy is 90 meV, and so the Huang–Rhys factor is 9.3. That makes the band 0.64 eV wide at half its height in the cold, and 0.66 eV at 300 K. The two states' parabolas cross 0.96 eV up, which is the classical barrier to capture without light. Any error in HSE06's gap passes into these energies. Stiff modes rule the phonons' mean energy, so the Huang–Rhys factor is a lower bound. The hole is taken from its band's edge, though by this method it first traps itself in this crystal, by 1.10 eV, which would lower the zero-phonon line by as much. In our tests in GaN, this method's emission peaks were 0.15 to 0.9 eV too low.", "By this method an electron also traps itself in the perfect crystal, by 0.65 eV, so no more than the rest of its depth binds it to the defect. Whether a charge more negative than +1 is stable isn't known, since that turns on an energy that this method can't give.", "These numbers aren't settled, and are only for information. With the Fermi level at the valence-band top, the formation energy came out at −1.96 eV or less at a charge of +1 and 2.12 eV or less at 0. A bound isn't a run's energy, but that of the next charge with a weakly bound carrier added.", "O₂ is taken as no richer than at 1000 K and 1 bar, and all else is at 0 K. With the Fermi level less than 2.94 eV above the valence-band top its energy is below zero, so it would form until it had pushed the Fermi level back."]}, "run_times": {"this_property": ["Our DFT code, r²SCAN single point (13 atoms, 80 k-points): 6 s on 4 vCPUs (Intel Xeon 6975P-C).", "Our DFT code, HSE06 single point with band energies (13 atoms, 108 k-points, bands at 3 k-points): 63 s on 16 vCPUs (AMD EPYC).", "Our DFT code, r²SCAN single point with band energies (13 atoms, 144 k-points, bands at 4 k-points): 9 s on 4 vCPUs (AMD EPYC).", "Our DFT code, r²SCAN DFPT Γ-point phonons, permittivity and Born charges with their ground state (13 atoms, 108 k-points, further k-points of its own for the field's response): 40 s on 4 vCPUs (Intel Xeon 6975P-C).", "pydefect, finite-size charge corrections, 13 runs: 2 to 7 s each on 4 vCPUs, summing to 46 s.", "Its runs, timed or not, include those on the perfect crystal, and any on an element, but not those behind its hull of competing phases."]}}